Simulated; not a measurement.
{"material": "amorphous Ti₀.₉Al₀.₁O₁.₆₇N₀.₁₉ on GaN", "family": "amorphous insulators on GaN and silicon carbide", "design": {"channel": "GaN", "host": "Ti", "guest": "Al", "share": 0.1, "nitrogen": 0.1}, "what": "band alignment of amorphous Ti₀.₉Al₀.₁O₁.₆₇N₀.₁₉ on GaN(0001)", "method": "The line-up is the mean of 10 stacks in r²SCAN, and the insulator's edges are the median of 6 vibrating cells in dielectric-dependent PBE0. All were quenched with the learned potential PET-MAD. The channel's edges are HSE06's, with spin–orbit coupling. The code is our DFT code, but for the channel's lattice and spin–orbit shift and the permittivity, which are VASP's. The interfaces are abrupt, with no interlayer. A stack has a gap if r²SCAN gives it over 0.3 eV at its one k-point. The others are averaged in, and the barriers are unsound if they are the majority. The optical permittivity is from r²SCAN in VASP.", "check_against_measurements": {"summary": "Barriers for holes were compared with 18 photoemission values from three groups, mostly of simple oxides on GaN. A change of insulator within one group's values was 0.63 eV off, against 1.03 eV for predicting no change, but among the metal oxides alone it was hardly better than predicting no change. Barriers for electrons failed the same check (1.6 eV off, no better than no change), and oxynitrides, the interface's own dipole and the other properties are unchecked.", "properties": {"barrier for holes": {"bar": "missed, with an error in a change of 0.63 eV, where 0.5 was allowed and predicting no change gives 1.03", "least_change_taken_as_resolved": "0.65 eV"}}, "failed": {"barrier for electrons": "an error in a change of 1.63 eV, against a bar of 0.50 and 1.60 for predicting no change"}}, "known_limit": "Against 12 measured cases on GaN and SiC, ten of this method's conduction edges were within about 0.8 eV, as often high as low. MgO's was about 3 eV too low, and that of an oxide of Al and Ti 1.5 eV too high. So a change in the barrier for electrons between insulators was no better than predicting none.", "caveats": ["By our own rule, a cell is partly crystallised if its cations' strongest Bragg peak is over half a perfect crystal's. Glassy ones have 0.15 to 0.4 of it, and some lie between.", "The hybrid's gaps of these glasses can miss those of real films by about 2 eV either way. Silica's is 9.9 eV against a measured 8.9 (Afanas'ev and Stesmans, 2000), and MgO's barriers on GaN are 2.3 eV for holes and 0.1 for electrons, against a measured 1.2 and 2.8 (Supardan and colleagues, 2019)."], "why_null": "On GaN, this method put the conduction edge about 3 eV too low for MgO, and 1.5 eV too high for an oxide of Al and Ti, so it gives no barrier for electrons for insulators like those.", "against_photoemission": "This very pair wasn't compared. In the check's TiO₂ on GaN, the insulator's conduction edge over the channel's valence edge is 0.53 eV above one group's measured value, and the barrier for holes is 0.34 eV above one group's measured value. Nitrogen moves the valence edge, and this design may miss by another amount.", "percent_of_stacks_with_a_gap": 100.0, "channel_gap_ev": 3.154, "values": {"electron_barrier_ev": null, "hole_barrier_ev": 0.361, "insulator_gap_ev": 3.919}, "standard_errors_of_sampling": {"electron_barrier_ev": null, "hole_barrier_ev": 0.095, "insulator_gap_ev": 0.082}, "partly_crystallised_but_counted_with_the_rest": {"stacks": "0 of 10", "cells_of_the_glass": "0 of 6"}, "definitions": "The barrier for holes is the channel's valence edge less the insulator's, and that for electrons is the insulator's conduction edge less the channel's. By our own rule, the glass's valence edge passes over one filled level for every 20 anions, which in oxides usually puts it 0.2 to 0.7 eV under the highest, and with nitrogen can put it further. Its conduction edge passes over up to as many empty levels that are spread over fewer than ten atoms.", "run_times": ["r²SCAN and HSE06 on the channel's crystal in our DFT code (4 atoms): 11 s on 16 vCPUs (Intel Xeon).", "melt, quench and vibrations of the glass with PET-MAD, 6 runs (108 atoms): 2,006 to 2,192 s each on 4 vCPUs (AMD EPYC).", "r²SCAN relaxation of the glass in our DFT code, 6 runs (108 atoms): 226 to 893 s each on 16 vCPUs (AMD EPYC, Intel Xeon).", "levels of the glass in our DFT code, once with HSE06 and twice with dielectric-dependent PBE0, 6 runs (108 atoms): 317 to 508 s each on 16 vCPUs (AMD EPYC).", "melt and quench of the insulator on the channel with PET-MAD, 10 runs (291 atoms): 757 to 1,896 s each on 16 vCPUs (AMD EPYC, Intel Xeon).", "r²SCAN relaxation of the stack in our DFT code, 10 runs (381 atoms): 476 to 1,617 s each on 16 vCPUs (Intel Xeon)."]}